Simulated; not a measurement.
{"formula": "ScWN3", "space_group": "R3c", "property": "point defect", "of": {"defect": "O on N's site"}, "method": {"name": "HSE06 supercell at one k-point, with the atoms held where r²SCAN left them after a search in PBEsol, and corrected for its size", "program": "VASP 6.6.1, with our DFT code for the band gap and the permittivities, and pydefect 0.10.1 for the correction"}, "notes": ["Charges from +1 to −1 were calculated, in a supercell of 80 atoms whose images lie 10.6 Å apart. There, at one mean-value k-point, away from Γ, VASP relaxed ten defect structures with PBEsol, and then, with r²SCAN, the best at each charge that the defect held. A relaxation stops, often at its first step in the second functional, once it is predicted to gain under 4 meV more in the first or 8 meV in the second, and that gain is counted. One that runs out of steps may have up to 50 meV left. The size correction (after Kumagai and Oba) uses a static permittivity of 23 to 90 by axis.", "Only the nearest neighbours are listed, so longer bonds may be left out.", "The remaining notes are on the crystal's structure and ground state.", "The gap in r²SCAN is typically 20 to 30% too narrow, by our tests.", "With spin–orbit coupling a gap in r²SCAN is usually too narrow, so it needn't be nearer the real one than the gap without."], "caution": "Some of these results are doubtful; see the notes after them.", "structure": {"cell": {"a": 5.318, "c": 14.16}, "sites": [["Sc", "6a", 0, 0, 0], ["W", "6a", 0, 0, 0.2207], ["N", "18b", 0.0545, 0.3402, 0.2782]], "relaxed_in": "r²SCAN", "starting_structure": "a calculated one from the Alexandria database"}, "values": {"host_band_gap_eV": 2.44, "stable_charges": [1, 0], "transition_levels": [{"charges": "+1/0", "above_valence_band_eV": 2.44, "below_conduction_band_eV": 0.0, "kind": "shallow donor"}]}, "ground_state": {"method": "r²SCAN", "program": "our DFT code", "energy_above_hull_meV_per_atom": 49, "magnetic_order": "none"}, "notes_on_the_results": {"notes": ["VASP then ran HSE06 on two of the defect's structures and on the perfect cell, with the atoms held. Those are the states that were stable in r²SCAN or might become so, and the hybrid hasn't tested any other charge. The valence-band top is the perfect cell's highest level, moved by r²SCAN's step from its k-point to the true top, and the gap of 2.4 eV is HSE06's by our DFT code. These values leave out spin–orbit coupling, which narrows the ground state's gap by 0.11 eV.", "As the Fermi level rises through the gap, the defect's charge goes from +1 to 0. (+1/0) is shallow: no deeper state of its electron was found, and a hydrogen-like model with a calculated band mass of 0.6 free-electron masses binds it by under 0.01 eV. No negative state was found to be stable in the gap.", "Counting from the valence-band top, the study from r²SCAN's energies, in the same gap, has (+1/0) shallow, under 0.01 eV from the conduction-band bottom by a hydrogen-like model.", "At a charge of +1, it has 2 W at 2.02 to 2.40 Å and 2 Sc at 2.14 to 2.22 Å, where N had 2 W at 1.87 to 2.24 Å and 2 Sc at 2.19 to 2.27 Å.", "In HSE06 some of the charge is in a band at a charge of 0, so that state is left out.", "At a charge of −1 the extra electrons spread widely from each of the search's usual starting structures that settled in PBEsol, whose conduction band lies too low. So four distorted starting structures were relaxed again at a k-point where that band lies 0.39 eV higher. None gave a settled structure with those electrons localised in the gap. A DX centre isn't ruled out.", "These further numbers aren't settled. A state at a charge of 0 isn't counted, since some of the charge is in a band. If it is counted, then by HSE06's own states, at +1 and 0, (+1/0) lies 0.04 eV below the conduction-band bottom. The energy of so spread an electron depends on the cell. At its one k-point, the perfect crystal's lowest empty level lies 0.10 eV above the conduction-band bottom, and the electron gains up to 0.14 eV by exchange with itself.", "A shallow level's depth isn't the hybrid's own, since the model takes its mass and permittivity from the study in r²SCAN. HSE06 often makes so wide a gap too narrow, by a few tenths of an eV or, in the widest, by over 2 eV, so levels may lie further from one edge or both than is given, and one just inside the true gap may be missed."], "on_the_method": {"known_error": "Twenty donors' levels were 0.13 eV from measured ones on average, but the eight deeper than 0.1 eV were 0.3 off and the worst 1.2."}}, "run_times": {"this_property": ["Our DFT code, r²SCAN single point (10 atoms, 108 k-points): 9 s on 4 vCPUs (AMD EPYC).", "Our DFT code, HSE06 single point with band energies (10 atoms, 108 k-points, bands at 4 k-points): 41 s on 16 vCPUs (AMD EPYC).", "Our DFT code, r²SCAN single point with band energies (10 atoms, 196 k-points, bands at 4 k-points): 10 s on 4 vCPUs (AMD EPYC).", "Our DFT code, r²SCAN DFPT Γ-point phonons, permittivity and Born charges with their ground state (10 atoms, 5×5×5 k-mesh, further k-points of its own for the field's response): 23 s on 16 vCPUs (AMD EPYC).", "pydefect, finite-size charge corrections, 11 runs: 2 to 3 s each on 4 vCPUs, summing to 25 s.", "Its runs, timed or not, include those on the perfect crystal, and the semilocal search for the defect's structures."]}}